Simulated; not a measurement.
{"formula": "Ca4PdCu", "space_group": "C2/c", "property": "relaxed structure and formation energy", "method": {"name": "r²SCAN", "program": "dft", "known_error": "On alloys and other crystals with few anions or none in our tests, it missed measured formation enthalpies by 0.05 eV per atom and volumes by 1.5% on average. Its competing phases and elements may have used any of our builds. Put on one zero, their energies agreed within 0.13 meV per atom in nine of ten, but about one magnetic run in fifty ended in another state."}, "notes": ["A learned potential took the relaxation's first steps, and DFT finished it. No distortion of lower symmetry was looked for, except any that an order of spins or orbitals brings, so the crystal may be unstable against one.", "The hull is built from a list of measured and predicted phases of these elements, in the same method. Most of those were relaxed by a learned potential and then loosely by DFT, which in a few left the potential's cell as it was.", "In our tests the cohesive energies of 22 transition metals missed by 0.4 eV per atom on average, and a compound carries its elements' errors in proportion.", "The states at the Fermi level are averaged over about 0.1 eV.", "A label such as Ca1 counts that element's sites, in the structure's order.", "The formation energy is relative to fcc Ca, fcc Pd (ferromagnetic in r²SCAN, unlike the real metal; the moments lower that metal by about 10 meV per Pd atom) and fcc Cu.", "Our list of phases has no other structure of this formula, so none was compared."], "values": {"formation_energy_eV_per_atom": -0.264, "energy_above_hull_meV_per_atom": 58, "cohesive_energy_eV_per_atom": 2.98, "band_gap_eV": 0.0, "states_at_fermi_level_per_eV_per_atom": 0.55, "unenhanced_sommerfeld_coefficient_mJ_per_K2_per_mol_of_atoms": 1.3, "density_g_per_cm3": 3.14, "volume_Å3_per_atom": 29.14, "magnetic_order": "none", "dimensions_of_bonding": 3, "is_polar": false, "nearest_neighbours_Å": {"Ca–Pd": 2.93, "Ca–Cu": 2.97}, "neighbours": {"Ca1": "2 Cu at 3.09 and 3.19 Å, 2 Pd at 3.10 and 3.12 Å and 8 Ca at 3.51 to 3.94 Å", "Ca2": "2 Pd at 2.93 and 2.99 Å, 2 Cu at 2.97 and 3.23 Å and 9 Ca at 3.51 to 3.94 Å", "Pd": "8 Ca at 2.93 to 3.12 Å and 2 Pd at 3.32 Å", "Cu": "8 Ca at 2.97 to 3.23 Å"}, "lowest_mixture_of_other_formulas": [{"formula": "Ca5Pd2", "space_group": "C2/c", "share_of_atoms": 0.583, "formation_energy_eV_per_atom": -0.484, "structure_is_from": "the Materials Project"}, {"formula": "Ca2Cu", "space_group": "Pnma", "share_of_atoms": 0.25, "formation_energy_eV_per_atom": -0.084, "structure_is_from": "the Materials Project"}, {"formula": "CaCu", "space_group": "P2_1/m", "share_of_atoms": 0.167, "formation_energy_eV_per_atom": -0.108, "structure_is_from": "the Materials Project"}], "energy_above_that_mixture_meV_per_atom": 58}, "structure": {"cell": {"a": 9.391, "b": 13.685, "c": 6.645, "beta": 125.03}, "sites": [["Ca", "8f", 0.1274, 0.178, 0.0993], ["Ca", "8f", 0.1994, 0.4404, 0.2613], ["Pd", "4e", 0, 0.0025, 0.25], ["Cu", "4e", 0, 0.6352, 0.25]], "relaxed_in": "r²SCAN", "before_relaxation": {"source": "a calculated one from the Alexandria database", "space_group": "C2/c", "cell": {"a": 9.425, "b": 13.724, "c": 6.696, "beta": 124.97}, "sites": [["Ca", "8f", 0.1265, 0.1776, 0.0977], ["Ca", "8f", 0.1992, 0.44, 0.2618], ["Pd", "4e", 0, 0.0024, 0.25], ["Cu", "4e", 0, 0.6356, 0.25]]}}, "notes_on_the_results": {"notes": ["No lower state came from starting with parallel spins."]}, "run_times": {"relaxation_and_ground_state": ["The learned potential PET-MAD, first guess at the structure, which DFT may not use (12 atoms): 12 s on 4 vCPUs (AMD EPYC).", "r²SCAN single point, 2 runs (12 atoms): 12 s (90 k-points, light settings) and 21 s (36 k-points, spin-polarised) on 4 vCPUs (AMD EPYC).", "r²SCAN single point, 3 runs (12 atoms): from 14 s (288 k-points) to 20 s (90 k-points, spin-polarised, light settings) on 16 vCPUs (AMD EPYC), summing to 51 s.", "r²SCAN relaxation (12 atoms, 120 k-points, 5 steps): 23 s on 16 vCPUs (AMD EPYC).", "r²SCAN single point with band energies (12 atoms, 120 k-points, bands at 200 k-points): 28 s on 16 vCPUs (AMD EPYC).", "Together these used 30 vCPU-minutes."]}}